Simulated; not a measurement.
{"formula": "Tl3SrCd2F9", "space_group": "P-3m1", "property": "relaxed structure and formation energy", "method": {"name": "r²SCAN", "program": "our DFT code", "known_error": "On oxides and halides in our tests, it missed measured formation enthalpies by 0.07 eV per atom and volumes by 1% on average. Its competing phases and elements may have used any of our builds. Put on one zero, their energies agreed within 0.13 meV per atom in nine of ten, but about one magnetic run in fifty ended in another state."}, "notes": ["A learned potential took the relaxation's first steps, and DFT finished it. No distortion of lower symmetry was looked for, except any that an order of spins or orbitals brings, so the crystal may be unstable against one.", "The values with spin–orbit coupling rest on a further run, with no atom moved. All the others leave it out. In our tests on six compounds, our DFT code and VASP differed by 0.01 eV per atom on average in the coupling's effect on the formation energy.", "The hull is built from a list of measured and predicted phases of these elements, in the same method. Most of those were relaxed by a learned potential and then loosely by DFT, which in a few left the potential's cell as it was.", "Without spin–orbit coupling, which lowers free atoms of Tl, Pb, Bi and Po, the cohesive energy is too high.", "A label such as Tl1 counts that element's sites, in the structure's order.", "Our list of phases has no other structure of this formula, so none was compared.", "Without spin–orbit coupling, the gap in r²SCAN of a halide of Tl or Pb is typically about 10% too narrow.", "With spin–orbit coupling a gap in r²SCAN is usually too narrow, so it needn't be nearer the real one than the gap without."], "structure": {"cell": {"a": 6.294, "c": 8.096}, "sites": [["Tl", "1a", 0, 0, 0], ["Tl", "2d", "1/3", "2/3", 0.2678], ["Sr", "1b", 0, 0, 0.5], ["Cd", "2d", "1/3", "2/3", 0.8327], ["F", "3e", 0.5, 0, 0], ["F", "6i", 0.163, 0.837, 0.6943]], "relaxed_in": "r²SCAN", "before_relaxation": {"source": "a calculated one from the Alexandria database", "space_group": "P-3m1", "cell": {"a": 6.433, "c": 8.16}, "sites": [["Tl", "1a", 0, 0, 0], ["Tl", "2d", "1/3", "2/3", 0.2693], ["Sr", "1b", 0, 0, 0.5], ["Cd", "2d", "1/3", "2/3", 0.8304], ["F", "3e", 0.5, 0, 0], ["F", "6i", 0.1634, 0.8366, 0.6913]]}}, "values": {"formation_energy_eV_per_atom": -2.559, "energy_above_hull_meV_per_atom": 47, "cohesive_energy_eV_per_atom": 3.76, "band_gap_eV": 4.57, "gap_is_direct": false, "least_direct_gap_eV": 4.62, "density_g_per_cm3": 6.55, "volume_Å3_per_atom": 18.52, "magnetic_order": "none", "formation_energy_with_spin_orbit_eV_per_atom": -2.517, "band_gap_with_spin_orbit_eV": 4.38, "least_direct_gap_with_spin_orbit_eV": 4.43, "dimensions_of_bonding": 3, "is_polar": false, "nearest_neighbours_Å": {"Cd–F": 2.17, "Sr–F": 2.37, "Tl–F": 2.83}, "neighbours": {"Tl1": "12 F (6 at 3.05 and 6 at 3.15 Å) [TlF₁₂ cuboctahedron]", "Tl2": "9 F (3 at 2.83 and 6 at 3.16 Å)", "Sr": "6 F at 2.37 Å [SrF₆ octahedron, angles 81 to 99°]", "Cd": "6 F (3 at 2.17 and 3 at 2.27 Å) [CdF₆ octahedron, angles 88 to 96°]", "F1": "2 Cd at 2.27 Å (180° apart) and 4 Tl (2 at 2.83 and 2 at 3.15 Å)", "F2": "1 Cd at 2.17 Å, 1 Sr at 2.37 Å and 3 Tl (1 at 3.05 and 2 at 3.16 Å)"}, "shortest_distances_of_other_pairs_Å": {"Tl–Cd": 3.52}, "lowest_mixture_of_other_formulas": [{"formula": "TlCdF3", "space_group": "Pbam", "share_of_atoms": 0.667, "formation_energy_eV_per_atom": -2.26, "structure_is_from": "the Materials Project"}, {"formula": "SrF2", "space_group": "Fm-3m", "share_of_atoms": 0.2, "formation_energy_eV_per_atom": -4.24, "structure_is_from": "the Materials Project"}, {"formula": "TlF", "space_group": "Pbcm", "share_of_atoms": 0.133, "formation_energy_eV_per_atom": -1.882, "structure_is_from": "the Materials Project"}], "energy_above_that_mixture_meV_per_atom": 47}, "notes_on_the_results": {"notes": ["Through its 12 F, Tl1 shares faces with 6 Tl, 2 Sr and 6 Cd, and corners with 6 Tl. Through its 9 F, Tl2 shares faces with 3 Tl and 4 Cd, edges with 3 Sr, and corners with 9 Tl. Through its 6 F, Sr shares faces with 2 Tl, edges with 6 Tl, and corners with 6 Cd. Through its 6 F, Cd shares faces with 7 Tl, and corners with 3 Sr and 3 Cd (Cd–F–Cd 180°).", "The formation energy is relative to hcp Tl, fcc Sr (ferromagnetic in r²SCAN, unlike the real metal; the moments lower that metal by about 8 meV per Sr atom), hcp Cd and F₂ molecules.", "No moments survive from a start with parallel spins.", "The band gap is indirect, from H to L. The least direct gap lies at L."]}, "run_times": {"relaxation_and_ground_state": ["The learned potential PET-MAD, first guess at the structure, which DFT may not use (15 atoms): 11 s on 4 vCPUs (AMD EPYC).", "Our DFT code, r²SCAN single point, 2 runs (15 atoms, 36 k-points): 13 s and 14 s (spin-polarised) on 4 vCPUs (Intel Xeon).", "Our DFT code, r²SCAN relaxation (15 atoms, 36 k-points, 5 steps): 27 s on 4 vCPUs (Intel Xeon).", "Our DFT code, r²SCAN relaxation (15 atoms, 144 k-points, 2 steps): 14 s on 16 vCPUs (Intel Xeon).", "Our DFT code, r²SCAN single point with band energies, 3 runs (15 atoms, 36 k-points): from 29 s to 42 s (both of those: bands at 33 k-points) on 4 vCPUs (Intel Xeon), summing to 1.7 min.", "Our DFT code, r²SCAN+SOC single point with band energies, 2 runs (15 atoms, 36 k-points): 9 s (bands at 11 k-points) and 12 s (with a search for the band edges over many further k-points) on 16 vCPUs (Intel Xeon).", "Together these used 20 vCPU-minutes."]}}